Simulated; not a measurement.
{"formula": "Zr3GaCN", "space_group": "P-3m1", "property": "relaxed structure and formation energy", "method": {"name": "r²SCAN", "program": "dft", "known_error": "On alloys and other crystals with few anions or none in our tests, it missed measured formation enthalpies by 0.05 eV per atom and volumes by 1.5% on average. Its competing phases and elements may have used any of our builds. Put on one zero, their energies agreed within 0.13 meV per atom in nine of ten, but about one magnetic run in fifty ended in another state."}, "notes": ["A learned potential took the relaxation's first steps, and DFT finished it. No distortion of lower symmetry was looked for, except any that an order of spins or orbitals brings, so the crystal may be unstable against one.", "The hull is built from a list of measured and predicted phases of these elements, in the same method. Most of those were relaxed by a learned potential and then loosely by DFT, which in a few left the potential's cell as it was.", "In our tests the cohesive energies of 22 transition metals missed by 0.4 eV per atom on average, and a compound carries its elements' errors in proportion.", "The states at the Fermi level are averaged over about 0.1 eV.", "A label such as Zr1 counts that element's sites, in the structure's order.", "Our list of phases has no other structure of this formula, so none was compared."], "values": {"formation_energy_eV_per_atom": -1.19, "energy_above_hull_meV_per_atom": 74, "cohesive_energy_eV_per_atom": 6.58, "band_gap_eV": 0.0, "states_at_fermi_level_per_eV_per_atom": 0.36, "unenhanced_sommerfeld_coefficient_mJ_per_K2_per_mol_of_atoms": 0.86, "density_g_per_cm3": 6.71, "volume_Å3_per_atom": 15.23, "magnetic_order": "none", "dimensions_of_bonding": 3, "is_polar": false, "nearest_neighbours_Å": {"Zr–C": 2.25, "Zr–N": 2.29, "Zr–Ga": 2.92}, "neighbours": {"Zr1": "6 N at 2.31 Å and 12 Zr (6 at 3.20 and 6 at 3.31 Å) [ZrN₆ octahedron]", "Zr2": "6 C at 2.38 Å and 12 Zr (6 at 3.23 and 6 at 3.31 Å) [ZrC₆ octahedron]", "Zr3": "3 N at 2.29 Å, 3 Ga at 2.92 Å and 9 Zr (3 at 3.20 and 6 at 3.31 Å)", "Zr4": "3 C at 2.25 Å, 3 Ga at 2.97 Å and 9 Zr (3 at 3.23 and 6 at 3.31 Å)", "Ga": "6 Zr (3 at 2.92 and 3 at 2.97 Å) and 6 Ga at 3.31 Å [anticuboctahedron]", "C": "6 Zr (3 at 2.25 and 3 at 2.38 Å) [CZr₆ octahedron, angles 88 to 95°]", "N": "6 Zr (3 at 2.29 and 3 at 2.31 Å) [NZr₆ octahedron]"}, "lowest_mixture_of_other_formulas": [{"formula": "Zr2CN", "space_group": "I4_1/amd", "share_of_atoms": 0.667, "formation_energy_eV_per_atom": -1.534, "structure_is_from": "our own calculations"}, {"formula": "ZrGa", "space_group": "I4_1/amd", "share_of_atoms": 0.333, "formation_energy_eV_per_atom": -0.724, "structure_is_from": "the Materials Project"}], "energy_above_that_mixture_meV_per_atom": 74}, "structure": {"cell": {"a": 3.305, "c": 19.32}, "sites": [["Zr", "1a", 0, 0, 0], ["Zr", "1b", 0, 0, 0.5], ["Zr", "2d", "1/3", "2/3", 0.1328], ["Zr", "2d", "1/3", "2/3", 0.365], ["Ga", "2c", 0, 0, 0.247], ["C", "2d", "1/3", "2/3", 0.5735], ["N", "2d", "1/3", "2/3", 0.9327]], "relaxed_in": "r²SCAN", "before_relaxation": {"source": "a calculated one from the Open Quantum Materials Database", "space_group": "P-3m1", "cell": {"a": 3.313, "c": 19.368}, "sites": [["Zr", "1a", 0, 0, 0], ["Zr", "1b", 0, 0, 0.5], ["Zr", "2d", "1/3", "2/3", 0.1334], ["Zr", "2d", "1/3", "2/3", 0.365], ["Ga", "2c", 0, 0, 0.2479], ["C", "2d", "1/3", "2/3", 0.5733], ["N", "2d", "1/3", "2/3", 0.9312]]}}, "notes_on_the_results": {"notes": ["Through its 0 to 6 C and 0 to 6 N, each Zr shares edges with 3 to 12 Zr, and corners with 6 to 9 Zr (Zr–N/C–Zr 92 to 179°). That count leaves out Ga.", "The formation energy is relative to ω-Zr (lower in r²SCAN than its usual form), α-Ga, graphite and N₂ molecules.", "No lower state came from starting with parallel or opposed spins."]}, "run_times": {"relaxation_and_ground_state": ["The learned potential PET-MAD, first guess at the structure, which DFT may not use (12 atoms): 11 s on 4 vCPUs (AMD EPYC).", "r²SCAN single point, 10 runs (12 atoms): from 8 s (216 k-points, light settings) to 16 s (225 k-points, spin-polarised, light settings) on 4 vCPUs, summing to 2.0 min.", "r²SCAN single point, 3 runs (24 atoms, spin-polarised, light settings): from 12 s (121 k-points) to 27 s (144 k-points) on 16 vCPUs (AMD EPYC), summing to 56 s.", "r²SCAN relaxation (12 atoms, 242 k-points, 5 steps): 10 s on 16 vCPUs (AMD EPYC).", "r²SCAN single point with band energies (12 atoms, 288 k-points, bands at 172 k-points): 11 s on 16 vCPUs (AMD EPYC).", "Together these used 29 vCPU-minutes."]}}